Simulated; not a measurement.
{"formula": "C11H11NO4S", "space_group": "P-1", "property": "spin–orbit splittings at the band edges", "method": {"name": "r²SCAN with spin–orbit coupling", "program": "dft", "known_error": "In our tests on 11 semiconductors with no atom heavier than tellurium, r²SCAN's split-off energies were typically 5% under the measured ones (in Carrier and Wei, arXiv:cond-mat/0403409), while its gaps are usually too narrow, and its spin splittings have had only one test against measurement (Sakano et al., arXiv:1205.3005)."}, "notes": ["The bands, and so the gap, were made self-consistent with spin–orbit coupling, with no atom moved.", "The crystal has an inversion, which with time reversal keeps every level twofold, so no band's spins are split.", "Coordinates of k are in the reciprocal axes of the conventional cell.", "The remaining notes are on the crystal's structure and ground state.", "In a crystal of molecules, the gap in r²SCAN+rVV10 was typically 35 to 45% narrower than by G₀W₀ in our tests."], "structure": {"cell": {"a": 6.749, "b": 8.266, "c": 10.356, "alpha": 71.68, "beta": 77.03, "gamma": 78.11}, "sites": [["C", "2i", 0.01, 0.1353, 0.2512], ["C", "2i", 0.2204, 0.6267, 0.4463], ["C", "2i", 0.2237, 0.6311, 0.3109], ["C", "2i", 0.2464, 0.331, 0.0993], ["C", "2i", 0.258, 0.3378, 0.9578], ["C", "2i", 0.2652, 0.1783, 0.9166], ["C", "2i", 0.2582, 0.478, 0.1332], ["C", "2i", 0.2612, 0.4778, 0.2734], ["C", "2i", 0.2544, 0.4706, 0.5465], ["C", "2i", 0.2953, 0.3167, 0.5112], ["C", "2i", 0.3007, 0.3221, 0.3754], ["H", "2i", -0.0054, 0.986, 0.6679], ["H", "2i", 0.0445, 0.8747, 0.837], ["H", "2i", 0.0917, 0.7617, 0.7114], ["H", "2i", 0.1213, 0.1848, 0.8819], ["H", "2i", 0.193, 0.7463, 0.4736], ["H", "2i", 0.1958, 0.7526, 0.2331], ["H", "2i", 0.2527, 0.4696, 0.6518], ["H", "2i", 0.2692, 0.6022, 0.9473], ["H", "2i", 0.2884, 0.0604, 0.9995], ["H", "2i", 0.3252, 0.1936, 0.5867], ["H", "2i", 0.3886, 0.1755, 0.8285], ["O", "2i", 0.2652, 0.4792, 0.8659], ["O", "2i", 0.2709, 0.6271, 0.0379], ["O", "2i", 0.3029, 0.9912, 0.4363], ["O", "2i", 0.4226, 0.8769, 0.7466], ["N", "2i", 0.2234, 0.172, 0.2045], ["S", "2i", 0.3675, 0.1333, 0.3229]], "relaxed_in": "r²SCAN+rVV10", "starting_structure": "a measured one from the Crystallography Open Database"}, "values": {"r²SCAN_gap_without_the_coupling_eV": 2.49, "r²SCAN_gap_with_the_coupling_eV": 2.49, "valence_top_at": "zone-boundary point k = (0, 0.5, 0)", "conduction_bottom_at": "near k = (0.33, 0.5, −0.08)", "valence_spin_splitting_meV": 0, "valence_spin_splitting_coefficient_α_eV_Å": 0, "conduction_spin_splitting_meV": 0, "conduction_spin_splitting_coefficient_α_eV_Å": 0}, "ground_state": {"method": "r²SCAN+rVV10", "program": "dft", "energy_above_hull_meV_per_atom": 251, "magnetic_order": "none"}, "notes_on_the_results": {"notes": ["Without the coupling, neither edge is a threefold level that lies clear of the other bands, so no split-off energy is given."]}, "run_times": {"this_property": ["r²SCAN single point, 2 runs (56 atoms): 8 s (18 k-points) and 16 s (90 k-points) on 16 vCPUs (AMD EPYC).", "r²SCAN single point with band energies, 3 runs (56 atoms, 18 k-points): from 10 s (bands at 15 k-points) to 23 s (bands at 94 k-points) on 16 vCPUs (AMD EPYC), summing to 48 s.", "r²SCAN+SOC single point with band energies (56 atoms, 18 k-points, with a search for the band edges over many further k-points): 21 s on 16 vCPUs (AMD EPYC).", "Together these used 25 vCPU-minutes."]}}